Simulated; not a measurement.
{"formula": "Rh2Zn11", "space_group": "I-43m", "property": "electric field gradients and quadrupole couplings", "method": {"name": "r²SCAN", "program": "dft", "known_error": "In our tests on 74 crystals, 83 quadrupole couplings of various elements lay typically 10% from the measured ones, and within 25% four times in five, though small ones can be far off."}, "notes": ["The gradients are for atoms at rest. Vzz is the tensor's principal value of largest size. A coupling is the size of eQVzz/h, for the isotope's tabulated quadrupole moment Q (Stone, IAEA, INDC(NDS)-0833, 2021). A site's number counts its element's sites in the structure's order."], "caution": "Some of these results are doubtful; see the notes after them.", "values": {"sites": {"Rh": {"Vzz_1e21_V_per_m2": -1.09, "asymmetry": 0.0}, "Zn1": {"Vzz_1e21_V_per_m2": 5.4, "asymmetry": 0.0, "Vzz_axis": "along ⟨111⟩", "isotope": "67Zn", "quadrupole_coupling_size_MHz": 15.9, "highest_NQR_line_MHz": 4.78}, "Zn2": {"Vzz_1e21_V_per_m2": 6.09, "asymmetry": 0.12, "Vzz_axis": "along ⟨110⟩", "isotope": "67Zn", "quadrupole_coupling_size_MHz": 18.0, "highest_NQR_line_MHz": 5.38}, "Zn3": {"Vzz_1e21_V_per_m2": -8.09, "asymmetry": 0.28, "Vzz_axis": "at 23° to its shortest bond (to Rh)", "isotope": "67Zn", "quadrupole_coupling_size_MHz": 23.9, "highest_NQR_line_MHz": 7.05}}}, "structure": {"cell": {"a": 8.987}, "sites": [["Rh", "8c", 0.1725, 0.1725, 0.1725], ["Zn", "8c", 0.3934, 0.3934, 0.3934], ["Zn", "12e", 0.3557, 0, 0], ["Zn", "24g", 0.1906, 0.1906, 0.4583]], "relaxed_in": "r²SCAN", "starting_structure": "a calculated one from the Materials Project"}, "ground_state": {"method": "r²SCAN", "program": "dft", "energy_above_hull_meV_per_atom": 0, "magnetic_order": "none"}, "notes_on_the_results": {"notes": ["At Rh, a coarser mesh of k-points may change the gradient by up to a quarter, or by 0.04 × 10²¹ V/m² where it is small."]}, "run_times": {"this_property": ["r²SCAN single point with electric field gradients (26 atoms, 7×7×7 k-mesh): 24 s on 16 vCPUs (AMD EPYC).", "r²SCAN single point with electric field gradients (26 atoms, 6×6×6 k-mesh): 68 s on 4 vCPUs (AMD EPYC).", "Together these used 11 vCPU-minutes."]}}